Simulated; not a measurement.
{"formula": "Ti3O5(OH)2", "space_group": "C2/m", "property": "relaxed structure and ground state", "method": {"name": "LAK", "program": "VASP 6.6.1", "in_general": "The crystal is relaxed with density functional theory in VASP, a plane-wave PAW code, using LAK, a meta-GGA functional, with spin. DFT starts from a learned potential's guess (PET-MAD or PET-OMat) where that lies near the starting structure, and from the starting structure too where the guess goes far. A few collinear magnetic orders are tried wherever a moment survives, and the relaxation keeps the starting symmetry unless such an order lowers it. All this is at 0 K, for perfectly ordered crystals, without zero-point energy, spin–orbit coupling, a Hubbard U or long-range dispersion forces. VASP gives the energies, forces and stresses, and our own optimiser moves the atoms and the cell, with the stress corrected for the finite cutoff."}, "values": {"volume_Å3_per_atom": 11.74, "density_g_per_cm3": 3.04, "formation_energy_eV_per_atom": -2.714, "band_gap_eV": 3.63, "least_direct_gap_eV": 3.69, "magnetic_order": "none"}, "structure": {"cell": {"a": 15.988, "b": 3.74, "c": 9.521, "beta": 98.31}, "sites": [["Ti", "4i", 0.1233, 0, 0.3499], ["Ti", "4i", 0.1735, 0, 0.0156], ["Ti", "4i", 0.2278, 0, 0.7147], ["O", "4i", 0.0142, 0, 0.3592], ["O", "4i", 0.0795, 0, 0.1181], ["O", "4i", 0.1336, 0, 0.8328], ["O", "4i", 0.1685, 0, 0.5456], ["O", "4i", 0.2396, 0, 0.2459], ["O", "4i", 0.2933, 0, 0.9547], ["O", "4i", 0.3456, 0, 0.6683], ["H", "4i", 0.0188, 0, 0.1026], ["H", "4i", 0.0415, 0, 0.6973]], "relaxed_in": "LAK", "starting_structure": "a calculated one from the Materials Project", "before_relaxation": {"space_group": "C2/m", "cell": {"a": 16.74, "b": 3.778, "c": 9.507, "beta": 100.28}, "sites": [["Ti", "4i", 0.1271, 0, 0.3397], ["Ti", "4i", 0.1771, 0, 0.007], ["Ti", "4i", 0.2311, 0, 0.7113], ["O", "4i", 0.0217, 0, 0.3448], ["O", "4i", 0.0868, 0, 0.1059], ["O", "4i", 0.1393, 0, 0.8204], ["O", "4i", 0.1746, 0, 0.5368], ["O", "4i", 0.2386, 0, 0.2476], ["O", "4i", 0.2925, 0, 0.9601], ["O", "4i", 0.3452, 0, 0.6755], ["H", "4i", 0.0282, 0, 0.0948], ["H", "4i", 0.037, 0, 0.6942]]}}, "notes_on_the_results": {"notes": ["Relaxed Ti₃O₅(OH)₂: space group C2/m, 24 atoms in the primitive cell, 11.74 Å³ per atom, 3.04 g/cm³", "Neighbours: Ti1 has 6 O (4 at 1.76 to 1.95 and 2 at 2.22 to 2.23 Å) [TiO₆ octahedron, uneven bonds, angles 74 to 106°]. Ti2 has 6 O at 1.77 to 2.29 Å [TiO₆ octahedron, uneven bonds, angles 77 to 108°]. Ti3 has 6 O (1 at 1.75, 4 at 1.96 to 2.00 and 1 at 2.37 Å) [TiO₆ octahedron, uneven bonds, angles 74 to 106°]. O1 has 1 H at 0.97 Å and 1 Ti at 1.76 Å. O2 has 1 H at 0.96 Å and 2 Ti at 1.91 and 2.22 Å (Ti–O–Ti 111°). O3 has 2 Ti at 1.77 and 2.00 Å (111° apart). O4 has 2 Ti at 1.75 and 1.90 Å (170° apart). O5 has 4 Ti (2 at 1.96, 1 at 2.23 and 1 at 2.29 Å, the nearest two 145° apart). O6 has 4 Ti (2 at 1.95, 1 at 2.08 and 1 at 2.37 Å). O7 has 3 Ti (2 at 1.95 and 1 at 2.00 Å). H1 has 1 O at 0.96 Å, and faces 1 O at 2.44 Å (O–H···O 130°). H2 has 1 O at 0.97 Å, and faces 1 O at 1.81 Å (O–H···O 168°). The shortest Ti–Ti distance is 3.11 Å.", "The strongest bonds, judged by their lengths, form layers, and the shortest contact between those is O–H at 1.81 Å. Between atoms other than H it is O–O at 2.77 Å.", "DFT ends in this structure both from the starting structure and from a learned potential's guess.", "Formation energy: −2.714 eV per atom, from ω-Ti (space group P6/mmm, ferrimagnetic in LAK, unlike the real metal; LAK puts this form 16 meV per atom lower than hcp Ti), O₂ molecules and H₂ molecules.", "Magnetism: no moments survive from a start with parallel spins.", "Band gap (LAK): 3.63 eV, indirect, from a point near k = (0.32, 0.17, 0.32) to the zone-boundary point k = (1, 0, 0). The least direct gap is 3.69 eV, at a point near k = (0.24, 0, 0.28). Here k is in the reciprocal axes of the conventional cell."]}, "run_times": {"this_calculation": ["VASP, LAK single point, 2 runs (24 atoms, 25 k-points, spin-polarised, light settings): 9.6 to 11 min each on 4 vCPUs (AMD EPYC).", "The learned potential PET-OMat, finite-difference Hessian to precondition DFT's relaxation, 3 runs (24 atoms): 11 to 12 s each on 4 vCPUs, summing to 34 s.", "VASP, LAK relaxation, 3 runs (24 atoms): from 11 min (15 k-points, 8 steps) to 13 min (25 k-points, 9 steps) on 16 vCPUs (AMD EPYC), summing to 36 min.", "VASP, LAK single point with band energies (24 atoms, 36 k-points, bands at 154 k-points): 20 min on 16 vCPUs (AMD EPYC).", "Together these used 16 vCPU-hours."]}}